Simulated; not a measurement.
{"formula": "Rh2PdSn2", "space_group": "P4/mbm", "property": "plasma frequency and Fermi velocity", "method": {"name": "r²SCAN", "program": "The DFT code and BoltzTraP2 26.3.1", "known_error": "In our tests on 28 metals, its plasma frequencies missed the measured ones by 13% in the median and were mostly too high, most of all in the magnets Fe and FeSn, at 1.7 and 2.6 times the measured."}, "notes": ["BoltzTraP2 interpolated the bands from 130 irreducible k-points. The sums over the Fermi surface are at 300 K, without spin–orbit coupling. The plasma frequency is Drude's, unscreened. All electrons are taken to have one mean free path λ, which isn't calculated. Correlations that make electrons heavier are left out."], "structure": {"cell": {"a": 7.512, "c": 3.044}, "sites": [["Rh", "4g", 0.1389, 0.6389, 0], ["Pd", "2b", 0, 0, 0.5], ["Sn", "4h", 0.3416, 0.8416, 0.5]], "relaxed_in": "r²SCAN", "starting_structure": "a calculated one from the Alexandria database"}, "values": {"plasma_frequency_eV": 4.27, "rms_fermi_velocity_1e5_m_per_s": 5.68, "resistivity_times_mean_free_path_1e-16_ohm_m2": 16.3, "lowest_plasma_frequency_eV": 3.87, "highest_plasma_frequency_eV": 4.96, "resistivity_times_mean_free_path_along_best_axis_1e-16_ohm_m2": 12.2, "resistivity_times_mean_free_path_along_worst_axis_1e-16_ohm_m2": 19.6}, "ground_state": {"method": "r²SCAN", "program": "dft", "energy_above_hull_meV_per_atom": 95, "magnetic_order": "none"}, "notes_on_the_results": {"notes": ["The plasma frequency is 3.87 eV in the ab plane and 4.96 along c, with a root mean square of 4.27. On their own k-mesh, these sums have 0.37 states per eV and atom at the Fermi level.", "The resistivity times λ is 19.6 × 10⁻¹⁶ Ω m² in the ab plane and 12.2 along c, with a harmonic mean of 16.3."]}, "run_times": {"this_property": ["r²SCAN single point with band energies (10 atoms, 252 k-points, bands at 60 k-points): 29 s on 4 vCPUs (Intel Xeon).", "r²SCAN single point with band energies, 2 runs (10 atoms, 252 k-points): 8 s (bands at 320 k-points) and 12 s (bands at 130 k-points) on 16 vCPUs.", "BoltzTraP2, band interpolation and Boltzmann transport, 2 runs (10 atoms, 7 bands): 9 s (60 irreducible k-points) and 16 s (130 irreducible k-points) on 4 vCPUs (Intel Xeon).", "Together these used 8.9 vCPU-minutes."]}}